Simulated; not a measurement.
{"formula": "Mg2ZnAl2", "space_group": "P4/mbm", "property": "optical response and colour of a metal", "method": {"name": "r²SCAN", "program": "dft", "known_error": "In our tests on 21 metals, its reflectance near 633 nm missed the measured one by 4 percentage points in the median, but by 19 to 28 in copper, TiN and AuAl₂, and in an earlier test by 38 in VN."}, "notes": ["The spectrum is that of independent particles, without local fields or spin–orbit coupling. The free electrons' damping isn't calculated, but taken as 0.1 eV. The transitions between bands are smeared by 0.1 eV, and their lifetimes, which would smooth peaks and dips, are left out.", "A reflectance is a flat surface's at normal incidence, and the colour is that of its mirror reflection in daylight. They and ε are means over polarisations. The film is free-standing and has that mean ε, and the sunlight is AM1.5G. The sphere is far smaller than the wavelength, and a value for a range is a mean over photon energy.", "The lowest plasmon is taken as the first energy at which ε₁ rises through zero with an ε₂ under 2, or under 5 if that zero is sharp. The strongest peak of energy loss can lie far higher. Over 8 eV ε₁ often grazes zero, so the plasmon can be many eV wide, and another zero could have counted. Its energy hasn't been tested against measurement."], "values": {"unscreened_plasma_energy_of_free_electrons_eV": 6.32, "least_unscreened_plasma_energy_over_polarisations_eV": 5.84, "polarisation_of_plasmon_and_onset": "along c", "lowest_plasmon_eV": 12.92, "interband_onset_eV": null, "reflectance_percent": {"450 nm": 78, "550 nm": 78, "633 nm": 77, "650 nm": 76}, "permittivity_at_633_nm": {"ε1": -29, "ε2": 37}, "interband_ε2": {"0.5 eV": 31, "0.75 eV": 28, "1 eV": 45, "1.25 eV": 71, "1.5 eV": 58, "2 eV": 34, "3 eV": 10, "5 eV": 2.0}, "plasmonic_quality_−ε1/ε2_at_633_nm": 0.78, "colour_CIELAB": {"L*": 91, "a*": 0, "b*": 0, "C*": 0}, "sunlight_absorbed_by_an_opaque_piece_percent": 24, "daylight_through_a_10_nm_film_percent": 11, "width_of_hyperbolic_range_eV": 0.0, "absorption_of_a_small_sphere_in_water_um2_per_um3": {"400 to 700 nm": 7.7, "700 to 1350 nm": 2.9}, "mean_interband_ε2_from_800_to_2500_nm": 47}, "structure": {"cell": {"a": 6.58, "c": 4.425}, "sites": [["Mg", "4g", 0.165, 0.665, 0], ["Zn", "2b", 0, 0, 0.5], ["Al", "4h", 0.3604, 0.8604, 0.5]], "relaxed_in": "r²SCAN", "starting_structure": "a calculated one from the Alexandria database"}, "ground_state": {"method": "r²SCAN", "program": "dft", "energy_above_hull_meV_per_atom": 99, "magnetic_order": "none"}, "notes_on_the_results": {"notes": ["The free electrons' plasma energy is 6.32 eV (5.8 across c and 7.2 along c). The plasmon is given for light polarised along c, where the crystal conducts best. That polarisation's ε₁ first rises through zero at 1.46 eV, but with an ε₂ of 12 that is too damped to count as a plasmon. The lowest zero that is sharp, or has little loss, is the plasmon at 12.92 eV.", "Up to 8 eV, the mean ε₂ of the transitions between bands has a local peak of 73 at 1.3 eV. For light polarised along c, the ε₂ of the transitions between bands is already over 1 at 0.3 eV, the lowest energy that is looked at, so no onset is given. A clear window, in which it stays under 1 just above the plasmon, is looked for only where the plasmon lies under 5 eV.", "At 633 nm, by axis, ε is −37 + 39i across c and −12 + 34i along c. Depending on the polarisation, it reflects 81% across c and 68% along c, a contrast of 13 points.", "Between 0.5 and 5 eV, a small sphere of it in water absorbs with its most prominent peak at 1.41 eV, where its cross-section for each volume is 5.7 μm² per μm³ and ε is −3.8 + 11i for the polarisation that absorbs most. By 5 eV that cross-section has risen further, to 81. The sphere's plasmon needs ε₁ near −3.5 and a small ε₂.", "From 0.74 eV to 1.29 eV, ε₁ is negative for one polarisation and positive for another, and that is the widest of several such stretches. But to count as hyperbolic it has to be larger in size than ε₂ in both, and no such range is 0.05 eV wide. Within that stretch it comes nearest at 0.96 eV, where ε is 32 + 61i across c and −45 + 14i along c."]}, "run_times": {"this_property": ["r²SCAN single point with independent-particle optics (10 atoms, 300 k-points, 150-point k-mesh for the optics, 96 bands, k·p interpolation between the k-points): 52 s on 4 vCPUs (Intel Xeon)."]}}